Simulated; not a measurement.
{"formula": "Cs2LiScSb2", "space_group": "Ibam", "property": "spin–orbit splittings at the band edges", "method": {"name": "r²SCAN with spin–orbit coupling", "program": "dft", "known_error": "In our tests on 11 semiconductors with no atom heavier than tellurium, r²SCAN's split-off energies were typically 5% under the measured ones (in Carrier and Wei, arXiv:cond-mat/0403409), while its gaps are usually too narrow, and its spin splittings have had only one test against measurement (Sakano et al., arXiv:1205.3005)."}, "notes": ["The bands, and so the gap, were made self-consistent with spin–orbit coupling, with no atom moved.", "The crystal has an inversion, which with time reversal keeps every level twofold, so no band's spins are split.", "Coordinates of k are in the reciprocal axes of the conventional cell.", "The remaining notes are on the crystal's structure and ground state.", "Without spin–orbit coupling, a narrow gap in r²SCAN+rVV10 of a compound of Sb, Te, Hg or Tl can be too wide as well as too narrow."], "structure": {"cell": {"a": 7.145, "b": 17.103, "c": 7.164}, "sites": [["Cs", "8j", 0.2228, 0.1791, 0], ["Li", "4a", 0, 0, 0.25], ["Sc", "4b", 0.5, 0, 0.25], ["Sb", "8j", 0.2362, 0.414, 0]], "relaxed_in": "r²SCAN+rVV10", "starting_structure": "a guess, made by putting other elements into another crystal's structure, and relaxing or resizing it with learned potentials"}, "values": {"r²SCAN_gap_without_the_coupling_eV": 1.23, "r²SCAN_gap_with_the_coupling_eV": 1.21, "valence_top_at": "near k = (0.5, 0, 0)", "conduction_bottom_at": "Γ", "valence_spin_splitting_meV": 0, "valence_spin_splitting_coefficient_α_eV_Å": 0, "conduction_spin_splitting_meV": 0, "conduction_spin_splitting_coefficient_α_eV_Å": 0}, "ground_state": {"method": "r²SCAN+rVV10", "program": "dft", "energy_above_hull_meV_per_atom": 0, "magnetic_order": "none"}, "notes_on_the_results": {"notes": ["Without the coupling, neither edge is a threefold level that lies clear of the other bands, so no split-off energy is given."]}, "run_times": {"this_property": ["r²SCAN single point, 2 runs (12 atoms): 5 s (24 k-points) and 25 s (120 k-points) on 4 vCPUs.", "r²SCAN single point with band energies (12 atoms, 24 k-points, bands at 45 k-points): 6 s on 16 vCPUs (AMD EPYC).", "r²SCAN single point with band energies, 2 runs (12 atoms, 24 k-points): 22 s (bands at 20 k-points) and 30 s (bands at 25 k-points) on 4 vCPUs (Intel Xeon).", "r²SCAN+SOC single point with band energies (12 atoms, 24 k-points, with a search for the band edges over many further k-points): 13 s on 16 vCPUs (AMD EPYC).", "Together these used 11 vCPU-minutes."]}}